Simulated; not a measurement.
{"material": "amorphous SiO₂/largely crystalline HfO₂ with an oxide layer of 50% Ga and 50% Nb", "family": "dipole layers between amorphous silica and largely crystalline hafnia", "design": {"dopant": "Ga", "codopant": "Nb", "share": 50}, "added_cations_1e14_per_cm2": {"Ga": 3.63, "Nb": 3.63}, "method": "Learned potentials made this structure. NEP89 quenched the two films, and PET-MAD relaxed them, and then, with every mass set to 25 u, melted the middle of the stack at 5000 K, held it at 3200 K for 4.5 ps, cooled it to 1400 K in 9 ps and then to 100 K, and relaxed it. r²SCAN at 500 eV (PAW, Γ point, dipole correction) then relaxed it for up to 12 steps, towards 0.12 eV/Å. Atoms tagged 0 stayed where the potentials put them, and those tagged 2 moved as one body. The undoped stacks' and crystalline oxides' values were calculated beforehand in the DFT code, with the same PAW files. A threshold shift is the vacuum step of a blank, which is the same stack with a layer of HfO₂, less this stack's.", "check_against_measurements": "This method missed its check: for six elements, differences between mean shifts were 0.32 V off, where 0.25 was allowed and predicting no change gives 0.44. That supports a large change's direction, and not its size. The other quantities are unchecked. No measured shift was compared for Ga. No measured shift was compared for Nb.", "limits": "There is no silicon channel, gate metal or fixed charge, and the layer was put at the interface by hand. The potentials have no explicit long-range electrostatics. PET-MAD's energies favour large dipoles more than r²SCAN's do, so it probably exaggerates differences between layers. The slab's free faces can set its gap. The melt's height is fixed by an assumed volume for each oxide, which the added thickness mostly repeats.", "note": "This is one small glass. Its step scatters from glass to glass by 0.6 to 1.2 V, depending on the layer, so only the mean of many is a prediction. A state's shares are as the DFT code divides it among the atoms, and another division would give other shares.", "zero_of_the_shifts": "The blank only adds HfO₂ to HfO₂, which should shift nothing, yet its vacuum step lies 0.26 ± 0.05 V from that of the stack with no layer, for an unknown cause. So the zero of these shifts is unsure by about that much, and those from the blank were mostly more negative than the measured ones. This layer's mean shift is negative from the blank and positive from the stack with no layer, so the calculation doesn't show which way it moves a threshold.", "threshold_shift_of_all_cells_V": {"mean": -0.053, "standard_error": 0.07, "cells": 127, "mean_from_the_stack_with_no_layer": 0.209}, "r2SCAN": {"vacuum_step_hafnia_less_silica_eV": -0.592, "slab_gap_eV": 3.685, "highest_filled_state_shares": {"O": 0.95, "Si": 0.0, "Hf": 0.04, "Ga": 0.0, "Nb": 0.0}, "lowest_empty_state_shares": {"O": 0.34, "Si": 0.03, "Hf": 0.0, "Ga": 0.0, "Nb": 0.62}, "threshold_shift_V": -1.332, "largest_force_left_eV_per_angstrom": 0.117, "dopants": {"Ga": {"effective_coordination_number": 4.43, "oxygen_bond_angstrom": 1.901, "share_of_its_oxygens_on_Si": 0.06, "share_of_its_oxygens_on_Hf": 0.89}, "Nb": {"effective_coordination_number": 3.73, "oxygen_bond_angstrom": 1.856, "share_of_its_oxygens_on_Si": 0.25, "share_of_its_oxygens_on_Hf": 0.56}}, "Si_O_Si_bridges": 44, "oxygens_on_one_Si": 8, "O_O_bonds": 0}, "structure_from_the_learned_potentials": {"cell_angstrom": [10.5, 10.5, 29.0], "elements": "O O O O O Si O Si O O O O Si O Si O Si O Si O O O O Si O Si Si Si O Si O O O Si O Si Si O Si Si O O Si O O Si O Si O O O O O O O Si Si O O O O Si O O O O O O Si O O Si O O O O Hf O Hf Hf Hf Hf O O O O O O O Hf O O O O O O Hf O Hf Hf O O O O O O Hf O O O O Hf O Hf O O O Hf O Hf O O O O Hf O O O O O Hf Hf Hf O O Hf Hf O O Hf O Hf Hf Hf O Ga Nb O O O O Nb O Ga O O Nb O O Nb Ga O O Ga O O O O", "tags": "111010001010100110011111111010010001111111010010001100111010000001000010112111222221212221211121221211112122112121212222221122122212111112112112111111111111111111111111", "positions_angstrom": [[4.039, 1.914, 10.055], [2.414, 7.66, 9.821], [6.281, 5.042, 11.163], [7.817, 4.798, 7.946], [0.97, 4.286, 12.181], [1.522, 1.25, 6.195], [5.402, 3.393, 7.689], [4.64, 0.647, 6.326], [5.744, 8.908, 11.968], [2.52, 8.545, 5.375], [4.08, 4.62, 9.72], [1.077, 5.396, 6.676], [4.712, 0.584, 9.438], [9.558, 6.74, 7.907], [8.636, 4.002, 6.79], [9.091, 1.17, 9.003], [2.743, 7.368, 11.402], [3.071, 0.876, 6.081], [10.462, 2.067, 8.549], [3.176, 8.762, 12.084], [8.183, 1.504, 13.901], [7.474, 6.83, 9.532], [4.441, 0.711, 12.269], [1.151, 5.575, 13.195], [10.341, 5.75, 14.142], [8.509, 1.757, 12.346], [4.419, 9.612, 12.702], [1.106, 8.886, 6.093], [7.825, 6.634, 14.914], [4.436, 5.568, 5.694], [0.708, 10.421, 5.632], [0.495, 2.663, 9.992], [4.964, 9.688, 5.693], [10.241, 6.297, 6.488], [1.336, 2.779, 5.59], [8.733, 5.436, 14.325], [4.666, 4.858, 11.2], [8.056, 9.31, 9.583], [3.752, 2.037, 11.646], [7.944, 0.381, 9.868], [3.953, 6.252, 11.64], [8.94, 4.956, 10.245], [2.011, 4.146, 6.222], [8.361, 0.453, 11.453], [1.316, 8.785, 7.719], [4.153, 4.334, 8.174], [2.161, 1.961, 11.933], [5.995, 3.208, 6.165], [0.04, 7.7, 5.71], [4.352, 5.691, 7.315], [1.417, 6.804, 12.151], [7.795, 2.933, 11.523], [7.597, 3.036, 6.059], [9.241, 5.176, 5.82], [3.456, 9.984, 9.48], [0.837, 2.802, 11.589], [7.824, 4.56, 11.4], [9.753, 3.099, 7.531], [8.275, 5.096, 12.815], [5.626, 4.54, 5.3], [3.855, 8.33, 7.614], [4.02, 8.399, 5.984], [4.667, 7.1, 5.248], [5.421, 1.825, 5.561], [1.115, 1.322, 7.74], [6.301, 0.604, 9.936], [2.792, 3.655, 7.575], [5.012, 0.698, 7.911], [2.661, 8.774, 8.636], [3.067, 4.83, 5.18], [4.295, 3.522, 12.08], [8.626, 5.834, 8.876], [5.716, 0.25, 20.164], [5.787, 2.927, 19.948], [2.263, 1.98, 23.819], [2.12, 8.356, 16.546], [4.047, 9.199, 19.697], [0.436, 5.347, 18.281], [7.513, 8.377, 23.392], [2.261, 5.791, 22.296], [0.512, 8.378, 23.394], [0.513, 3.127, 23.394], [7.513, 6.904, 22.004], [9.273, 2.94, 19.875], [0.512, 9.629, 21.809], [8.458, 7.825, 12.053], [0.513, 1.656, 22.004], [5.764, 7.232, 23.818], [0.513, 4.379, 21.811], [7.541, 8.213, 16.056], [9.26, 9.671, 23.765], [7.504, 2.794, 18.148], [2.446, 5.567, 20.01], [9.271, 0.215, 20.152], [9.262, 1.98, 23.817], [7.955, 5.361, 18.021], [4.013, 8.377, 23.395], [7.512, 1.654, 22.003], [5.821, 1.445, 18.453], [5.762, 5.791, 22.296], [4.639, 7.399, 15.701], [0.592, 2.448, 18.183], [5.82, 5.515, 20.2], [6.998, 7.863, 17.961], [2.262, 7.23, 23.82], [7.521, 0.196, 18.226], [5.762, 0.542, 22.293], [9.262, 7.23, 23.819], [4.026, 7.545, 18.374], [2.118, 8.339, 19.801], [4.01, 4.377, 21.813], [0.25, 9.187, 19.714], [7.512, 9.628, 21.808], [3.86, 9.316, 16.208], [4.011, 9.627, 21.81], [5.35, 4.937, 17.9], [2.26, 9.672, 23.768], [2.262, 0.542, 22.294], [0.513, 6.905, 22.005], [9.262, 0.542, 22.292], [5.762, 1.981, 23.818], [5.762, 4.423, 23.77], [0.867, 2.882, 15.154], [9.248, 5.449, 20.244], [7.512, 3.126, 23.394], [4.013, 1.655, 22.005], [2.638, 0.504, 16.855], [4.012, 6.904, 22.008], [7.51, 4.378, 21.811], [2.259, 4.422, 23.771], [7.557, 4.177, 19.715], [9.263, 5.791, 22.295], [7.364, 9.272, 19.698], [9.01, 8.106, 19.832], [3.988, 2.411, 18.194], [0.556, 4.012, 19.711], [4.14, 4.073, 19.613], [9.262, 4.42, 23.767], [2.444, 0.352, 19.9], [2.039, 6.781, 18.353], [5.763, 9.672, 23.767], [6.775, 4.084, 16.557], [9.225, 1.441, 18.452], [4.012, 3.126, 23.395], [5.739, 8.171, 20.134], [7.308, 0.973, 15.539], [2.253, 1.483, 18.366], [2.858, 5.42, 17.01], [0.624, 0.031, 15.037], [9.317, 8.781, 16.159], [9.023, 1.402, 16.313], [7.257, 8.159, 10.899], [10.149, 2.074, 12.549], [0.512, 9.304, 16.516], [6.11, 2.122, 16.283], [4.152, 9.678, 14.291], [10.26, 1.615, 14.808], [0.29, 10.421, 18.083], [2.346, 3.048, 19.868], [3.833, 5.729, 15.5], [5.682, 6.716, 18.719], [6.609, 9.828, 15.455], [2.498, 5.516, 14.127], [9.37, 6.48, 18.661], [8.348, 4.179, 15.292], [5.281, 4.622, 15.225], [0.221, 7.762, 18.164], [4.732, 10.107, 17.93]]}, "structure_after_r2SCAN": {"cell_angstrom": [10.5, 10.5, 29.0], "elements": "O O O O O Si O Si O O O O Si O Si O Si O Si O O O O Si O Si Si Si O Si O O O Si O Si Si O Si Si O O Si O O Si O Si O O O O O O O Si Si O O O O Si O O O O O O Si O O Si O O O O Hf O Hf Hf Hf Hf O O O O O O O Hf O O O O O O Hf O Hf Hf O O O O O O Hf O O O O Hf O Hf O O O Hf O Hf O O O O Hf O O O O O Hf Hf Hf O O Hf Hf O O Hf O Hf Hf Hf O Ga Nb O O O O Nb O Ga O O Nb O O Nb Ga O O Ga O O O O", "tags": "111010001010100110011111111010010001111111010010001100111010000001000010112111222221212221211121221211112122112121212222221122122212111112112112111111111111111111111111", "positions_angstrom": [[4.187, 1.929, 10.043], [2.505, 7.663, 9.827], [6.446, 4.971, 11.184], [7.817, 4.798, 7.946], [1.202, 4.283, 12.036], [1.522, 1.25, 6.195], [5.402, 3.393, 7.689], [4.64, 0.647, 6.326], [5.974, 8.928, 11.954], [2.52, 8.545, 5.375], [4.17, 4.608, 9.722], [1.077, 5.396, 6.676], [4.749, 0.55, 9.435], [9.558, 6.74, 7.907], [8.636, 4.002, 6.79], [9.106, 1.191, 8.973], [2.954, 7.392, 11.383], [3.071, 0.876, 6.081], [10.462, 2.067, 8.549], [3.407, 8.782, 12.055], [8.494, 1.334, 13.824], [7.486, 6.811, 9.544], [4.617, 0.714, 12.228], [1.493, 5.493, 13.118], [10.716, 5.647, 14.1], [8.703, 1.682, 12.284], [4.662, 9.619, 12.674], [1.106, 8.886, 6.093], [8.205, 6.385, 14.933], [4.436, 5.568, 5.694], [0.708, 10.421, 5.632], [0.578, 2.673, 9.934], [4.964, 9.688, 5.693], [10.241, 6.297, 6.488], [1.336, 2.779, 5.59], [9.137, 5.268, 14.234], [4.828, 4.852, 11.174], [8.217, 9.278, 9.49], [3.914, 2.041, 11.635], [8.005, 0.332, 9.809], [4.195, 6.299, 11.563], [9.037, 4.928, 10.178], [2.011, 4.146, 6.222], [8.459, 0.394, 11.382], [1.316, 8.785, 7.719], [4.153, 4.334, 8.174], [2.316, 1.93, 11.858], [5.995, 3.208, 6.165], [0.04, 7.7, 5.71], [4.352, 5.691, 7.315], [1.671, 6.8, 12.163], [7.962, 2.88, 11.515], [7.597, 3.036, 6.059], [9.241, 5.176, 5.82], [3.44, 10.012, 9.46], [1.014, 2.793, 11.497], [7.995, 4.505, 11.382], [9.753, 3.099, 7.531], [8.606, 5.063, 12.724], [5.626, 4.54, 5.3], [3.855, 8.33, 7.614], [4.02, 8.399, 5.984], [4.667, 7.1, 5.248], [5.421, 1.825, 5.561], [1.115, 1.322, 7.74], [6.358, 0.48, 9.891], [2.792, 3.655, 7.575], [5.012, 0.698, 7.911], [2.661, 8.774, 8.636], [3.067, 4.83, 5.18], [4.437, 3.53, 12.066], [8.626, 5.834, 8.876], [6.337, 0.131, 19.992], [6.38, 2.838, 19.768], [2.89, 1.861, 23.62], [2.641, 8.247, 16.364], [4.637, 9.101, 19.518], [1.061, 5.224, 18.089], [8.14, 8.258, 23.192], [2.889, 5.672, 22.097], [1.14, 8.259, 23.195], [1.14, 3.008, 23.195], [8.14, 6.785, 21.804], [9.869, 2.823, 19.679], [1.139, 9.51, 21.61], [8.69, 7.817, 11.965], [1.141, 1.537, 21.805], [6.391, 7.113, 23.619], [1.14, 4.26, 21.612], [8.116, 8.096, 15.896], [9.888, 9.552, 23.566], [8.085, 2.698, 17.958], [3.137, 5.486, 19.768], [9.883, 0.101, 19.952], [9.889, 1.861, 23.618], [8.548, 5.259, 17.839], [4.641, 8.258, 23.196], [8.139, 1.536, 21.804], [6.392, 1.362, 18.312], [6.389, 5.672, 22.097], [5.1, 7.239, 15.365], [1.191, 2.323, 17.99], [6.431, 5.419, 19.999], [7.593, 7.773, 17.78], [2.89, 7.112, 23.621], [8.096, 0.094, 18.039], [6.389, 0.423, 22.094], [9.89, 7.111, 23.62], [4.641, 7.535, 18.032], [2.726, 8.229, 19.555], [4.638, 4.258, 21.614], [0.842, 9.068, 19.51], [8.139, 9.509, 21.609], [4.442, 9.122, 16.14], [4.638, 9.508, 21.611], [5.921, 4.858, 17.708], [2.887, 9.553, 23.569], [2.889, 0.423, 22.095], [1.14, 6.786, 21.806], [9.89, 0.423, 22.094], [6.39, 1.862, 23.619], [6.389, 4.304, 23.571], [1.254, 2.81, 14.854], [9.875, 5.327, 20.046], [8.14, 3.008, 23.195], [4.64, 1.536, 21.806], [3.183, 0.358, 16.701], [4.639, 6.785, 21.808], [8.137, 4.259, 21.612], [2.887, 4.303, 23.572], [8.154, 4.076, 19.52], [9.89, 5.672, 22.096], [7.955, 9.159, 19.512], [9.6, 7.996, 19.653], [4.56, 2.334, 18.02], [1.141, 3.879, 19.514], [4.709, 3.981, 19.436], [9.889, 4.301, 23.568], [3.026, 0.239, 19.727], [2.624, 6.686, 18.108], [6.39, 9.554, 23.568], [7.272, 3.965, 16.383], [9.812, 1.326, 18.268], [4.64, 3.008, 23.196], [6.316, 8.051, 19.923], [7.768, 0.797, 15.488], [2.856, 1.37, 18.189], [3.444, 5.318, 16.781], [1.13, -0.018, 14.797], [9.899, 8.653, 15.894], [9.525, 1.253, 16.151], [7.439, 8.184, 10.874], [10.34, 2.031, 12.412], [1.079, 9.256, 16.263], [6.602, 2.003, 16.175], [4.531, 9.665, 14.258], [10.666, 1.512, 14.595], [0.83, 10.285, 17.867], [2.928, 2.94, 19.709], [4.331, 5.567, 15.219], [6.257, 6.619, 18.517], [7.036, 9.656, 15.378], [2.888, 5.343, 13.937], [9.975, 6.354, 18.467], [8.838, 3.929, 15.095], [5.777, 4.449, 15.008], [0.789, 7.634, 17.982], [5.278, 10.068, 17.806]]}, "run_times": ["melt and quench of 2 cells with the learned potential PET-MAD, 64 runs (168 atoms): 3,096 to 5,842 s each on 4 vCPUs (AMD EPYC, Intel Xeon).", "r²SCAN relaxation, 127 runs (168 atoms): 116 to 860 s each on 16 vCPUs (AMD EPYC, Intel Xeon).", "HSE06 single point, 4 runs (168 atoms): 423 to 811 s each on 16 vCPUs (AMD EPYC, Intel Xeon)."]}